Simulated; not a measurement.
{"formula": "SrLa2Te4", "space_group": "I-42d", "property": "lattice thermal conductivity", "of": {"temperature_K": 600}, "method": {"name": "the phonons' Boltzmann equation with three-phonon, four-phonon and isotope scattering, and wave-like tunnelling between branches, on forces from r²SCAN+rVV10", "program": "The DFT code, phono3py 4.13 and FourPhonon 1.3, with our own scripts for the force constants", "known_error": "In our test of r²SCAN near 300 K on 44 crystals that are bonded in three dimensions, it lay typically 13% above single crystals' measured values and 50% above polycrystals', and one in ten was off by a factor of 2."}, "notes": ["The crystal is taken as perfectly ordered, and any mixing of its elements on one kind of site, as in a solid solution, would usually lower the conductivity, and greatly if their masses differ widely.", "The conductivity is a mean over directions, for the perfect lattice as it is at 0 K, whether or not that survives to this temperature.", "The force constants were fitted to the forces in 100 randomly displaced supercells, with Born charges found by perturbation theory with r²SCAN.", "The strongest bonds set the cubic forces' share, which says little of a loosely held atom.", "The carriers' medians are weighted by the heat that each mode carries, and that of the free path needn't be the product of the other two. These medians follow whichever modes still carry the heat, so more scattering can raise them.", "Branches are counted from the lowest at each wavevector.", "The phonons' mesh has 686 wavevectors, and a listed mode's share of the heat is that of all its equivalent wavevectors together. The modes nearest Γ also stand for the longer waves that the mesh misses, so their shares, and those of the lowest frequencies, depend on the mesh.", "Tunnelling between branches is in the conductivity, and is left out of the shares of the heat and of the medians.", "Wavevectors q are in the reciprocal axes of the conventional cell.", "The values leave out spin–orbit coupling.", "The remaining notes are on the crystal's structure and ground state.", "The gap in r²SCAN+rVV10 is typically 20 to 30% too narrow, by our tests.", "With spin–orbit coupling a gap in r²SCAN+rVV10 is usually too narrow, so it needn't be nearer the real one than the gap without."], "values": {"conductivity_W_per_m_K": 0.73, "conductivity_by_axis_W_per_m_K": {"a": 0.72, "b": 0.72, "c": 0.75}, "isotopically_pure_conductivity_W_per_m_K": 0.74, "conductivity_in_100_nm_grains_W_per_m_K": 0.67, "conductivity_by_axis_within_one_100_nm_grain_W_per_m_K": {"a": 0.67, "b": 0.67, "c": 0.69}, "frequency_below_which_heat_is_carried_in_100_nm_grains_cm-1": {"50%": 43, "90%": 109}, "percent_of_heat_by_the_lowest_three_branches_in_100_nm_grains": 58, "lattice_thermal_diffusivity_mm2_per_s": 0.59, "isochoric_heat_capacity_MJ_per_m3_K": 1.25, "heat_carriers": {"median_free_path_nm": 5.2, "median_speed_km_per_s": 1.8, "median_lifetime_ps": 3.0, "percent_of_heat_capacity_that_carries_half_the_heat": 1.9}, "frequency_below_which_heat_is_carried_cm-1": {"50%": 40, "90%": 107}, "percent_of_heat_by_frequency_cm-1": {"0 to 20": 19, "20 to 40": 31, "40 to 60": 15, "60 to 80": 13, "80 to 100": 8, "100 to 120": 9, "over 120": 5}, "percent_of_heat_by_branch": {"1": 21, "2": 19, "3": 22, "4": 2, "5": 2, "6": 2, "7 to 42": 32}, "modes_that_carry_the_most_heat": [{"branch": 3, "at": "q = (1/7, 0, 1/7)", "equivalent_wavevectors": 8, "frequency_cm-1": 25, "speed_km_per_s": 3.5, "lifetime_ps": 7.8, "percent_of_heat": 3.1}, {"branch": 3, "at": "q = (1/7, 0, 0)", "equivalent_wavevectors": 4, "frequency_cm-1": 19, "speed_km_per_s": 3.9, "lifetime_ps": 9.5, "percent_of_heat": 2.6}, {"branch": 1, "at": "q = (1/7, 0, 0)", "equivalent_wavevectors": 4, "frequency_cm-1": 9, "speed_km_per_s": 1.9, "lifetime_ps": 37, "percent_of_heat": 2.4}, {"branch": 2, "at": "q = (1/7, 0, 0)", "equivalent_wavevectors": 4, "frequency_cm-1": 9, "speed_km_per_s": 1.8, "lifetime_ps": 36, "percent_of_heat": 2.2}, {"branch": 3, "at": "q = (1/7, 1/7, 1/7)", "equivalent_wavevectors": 8, "frequency_cm-1": 29, "speed_km_per_s": 3.4, "lifetime_ps": 6.0, "percent_of_heat": 1.9}, {"branch": 3, "at": "q = (2/7, 1/7, 1/7)", "equivalent_wavevectors": 16, "frequency_cm-1": 42, "speed_km_per_s": 3.3, "lifetime_ps": 3.5, "percent_of_heat": 1.8}, {"branch": 1, "at": "q = (1/7, 0, 1/7)", "equivalent_wavevectors": 8, "frequency_cm-1": 13, "speed_km_per_s": 1.8, "lifetime_ps": 17, "percent_of_heat": 1.8}, {"branch": 3, "at": "q = (1/7, 1/7, 0)", "equivalent_wavevectors": 4, "frequency_cm-1": 25, "speed_km_per_s": 3.5, "lifetime_ps": 7.4, "percent_of_heat": 1.4}], "heat_capacity_weighted_anharmonic_linewidth_percent_of_frequency": 3.5, "cubic_forces_at_classical_thermal_displacements_percent_of_harmonic": 25, "four_phonon_percent_of_heat_carrying_phonons_scattering": 14, "tunnelling_percent_of_conductivity": 29}, "structure": {"cell": {"a": 9.743, "c": 9.747}, "sites": [["Sr", "4a", 0, 0, 0], ["La", "8d", 0.3722, 0.25, 0.125], ["Te", "16e", 0.0759, 0.1741, 0.3049]], "relaxed_in": "r²SCAN+rVV10", "starting_structure": "a calculated one, made by putting other elements into a structure from the Materials Project or the Crystallography Open Database and relaxing it with the learned potential PET-OMat"}, "ground_state": {"method": "r²SCAN+rVV10", "program": "dft", "energy_above_hull_meV_per_atom": 0, "magnetic_order": "none"}, "notes_on_the_results": {"notes": ["The conductivity would be 14% higher without four-phonon scattering, and 1% higher in the relaxation-time approximation.", "Our own correction for the longest sound waves, which phono3py's mesh samples poorly, gives 7% of the conductivity.", "The grains' walls are taken to scatter every phonon. The conductivity in grains includes 0.21 W/(m K) of tunnelling, which was calculated again with the walls' scattering added to the modes' widths. The values by axis within one grain include tunnelling.", "Tunnelling isn't calculated again for the mean values without four-phonon scattering and with one isotope of each element, but is held at 0.21 W/(m K).", "By the fitted force constants, the lowest optical mode at Γ is 65 cm⁻¹, with 65% of its kinetic energy on Te and 35% on La; and the lowest mode of the waves that double the cell, at q = (1/2, 0, 1/2), is 40 cm⁻¹, moving the atoms mostly perpendicular to c, with 57% of its kinetic energy on Te and 40% on La. Under 40 cm⁻¹ the fit can be off by tens of cm⁻¹, and can hide a weak instability. A mode can be low because its atoms are heavy, so these shares needn't show which atom is held most loosely.", "A separate calculation of its harmonic spectrum, by frozen waves, found no imaginary mode at its own wavevectors."]}, "run_times": {"this_property": ["Drawing of randomly displaced supercells: 2 s on 4 vCPUs (AMD EPYC).", "r²SCAN+rVV10 single point, 104 runs: from 11 s (42 atoms, 4 k-points) to 57 s (70 atoms, 9 k-points) on 16 vCPUs (AMD EPYC), summing to 41 min.", "r²SCAN DFPT permittivity and Born charges with their ground state (14 atoms, 32 k-points, further k-points of its own for the field's response): 77 s on 4 vCPUs (Intel Xeon 6975P-C).", "phono3py and FourPhonon, phonon Boltzmann transport with three-phonon scattering and randomly sampled four-phonon processes, after a fit of force constants to given forces (14 atoms, 686 three-phonon q-points): 6.3 min on 16 vCPUs (AMD EPYC).", "Together these used 13 vCPU-hours."]}}